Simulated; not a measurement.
{"formula": "Ca2ZrTiSi2O10", "space_group": "P-1", "property": "large polarons", "method": {"name": "r²SCAN, by Fröhlich's model and Feynman's solution of it, from the band masses, the Born charges and the vibrations at Γ", "program": "dft", "known_error": "In our tests on six simple semiconductors and halides, the electrons' coupling lay within 20% of the value that follows from measurements in five (listed by Devreese, arXiv:cond-mat/0004497) and was half of it in CuCl (whose measured phonon we took from memory), and holes, edges of d or f bands and compounds of Pb, Bi or Po weren't tested."}, "notes": ["Masses are in electron masses, at the polar phonons' energy from each band edge, and α is the Fröhlich coupling. The model leaves out short-range forces, which can trap a carrier whatever its α.", "Here k is in the reciprocal vectors of the cell that is given.", "The remaining notes are on the crystal's structure and ground state.", "In a wide-gap oxide of Ti, V, Nb, Ta, Mo or W, the gap in r²SCAN is typically 0 to 15% below the measured edge of absorption, by our tests."], "caution": "Some of these results are doubtful; see the notes after them.", "values": {"electron_frohlich_coupling": null, "electron_polaron_binding_meV": null, "electron_polaron_mass_m_e": null, "hole_frohlich_coupling": 5.94, "hole_polaron_binding_meV": null, "hole_polaron_mass_m_e": null, "mean_longitudinal_polar_phonon_meV": 78}, "structure": {"cell": {"a": 5.415, "b": 5.583, "c": 7.252, "alpha": 104.26, "beta": 102.65, "gamma": 106.41}, "sites": [["Ca", "2i", 0.3373, 0.6684, 0.7041], ["Zr", "1a", 0, 0, 0], ["Ti", "1b", 0, 0, 0.5], ["Si", "2i", 0.323, 0.6858, 0.2556], ["O", "2i", 0.0876, 0.9294, 0.7379], ["O", "2i", 0.0943, 0.6815, 0.3733], ["O", "2i", 0.2724, 0.3915, 0.1113], ["O", "2i", 0.323, 0.8888, 0.1289], ["O", "2i", 0.3894, 0.2396, 0.5691]], "relaxed_in": "r²SCAN", "starting_structure": "a calculated one from the Materials Project"}, "ground_state": {"method": "r²SCAN", "program": "dft", "energy_above_hull_meV_per_atom": 10, "magnetic_order": "none"}, "notes_on_the_results": {"notes": ["ε∞ is 3.74 and ε₀ is 19.2, and 1/ε∞ − 1/ε₀, as a mean over directions, is 0.213. The longitudinal polar modes that screen most lie between 44 and 125 meV.", "Electrons, at the zone-boundary point k = (0, 0.5, 0): the conductivity mass is 5.0, and α uses ⟨√m⟩² = 7.8. Summed over the polar modes, α is 8.11, and with a mean phonon of 78 meV the length √(ħ/2mω) is 2.5 Å. The polaron is bound by 767 meV, and its mass is 1700. With the band's anisotropy, the coupling is taken to add to the polaron's mass as α = 12.51 would in a round band. By direction and band, the masses run from about 1.9 to 29 or more, so one mass stands for them only roughly. The polaron's binding and mass are unsure, since so strongly coupled a carrier may well trap itself and hop, which a large polaron's model doesn't describe. None of these numbers for the electrons counts as a value, since in r²SCAN another valley at Γ, or a flat stretch of the band, lies within 0.05 eV of their edge, and the model leaves that out.", "Holes, at the zone-boundary point k = (0, 0.5, −0.5): the conductivity mass is 3.7, and α uses ⟨√m⟩² = 4.2. Summed over the polar modes, α is 5.94, and with a mean phonon of 78 meV the length √(ħ/2mω) is 3.4 Å. The polaron is bound by 516 meV, and its mass is 58. With the band's anisotropy, the coupling is taken to add to the polaron's mass as α = 7.10 would in a round band. By direction and band, the masses run from about 2.1 to 12 or more, so one mass stands for them only roughly. The polaron's binding and mass count as no value, since so strongly coupled a carrier may well trap itself and hop, which a large polaron's model doesn't describe."]}, "run_times": {"this_property": ["r²SCAN DFPT Γ-point phonons, permittivity and Born charges with their ground state (16 atoms, 60 k-points, further k-points of its own for the field's response): 39 s on 16 vCPUs (AMD EPYC).", "r²SCAN single point with band energies, 2 runs (16 atoms, 60 k-points, bands at 189 k-points): 7 to 13 s each on 16 vCPUs (Intel Xeon).", "r²SCAN single point with band energies, 3 runs (16 atoms, 60 k-points, bands at 7 k-points): 7 to 9 s each on 4 vCPUs (AMD EPYC), summing to 24 s.", "Together these used 17 vCPU-minutes."]}}